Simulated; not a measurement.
{"formula": "ZrAl", "space_group": "Cmcm", "property": "electron–phonon coupling and superconductivity", "method": {"name": "Harmonic phonons and their coupling to the electrons by linear response in r²SCAN, without spin–orbit coupling, and then the isotropic Eliashberg equations, with an assumed μ* of 0.13, the conventional value (arXiv:cond-mat/9604124), which we take at the phonons' root mean square energy", "program": "dft", "known_error": "In our tests on 39 superconductors it gave 0.3 to 5.5 times the measured transition temperature, and typically 1.3 times, on 20 its λ was typically 1.5 times the value inferred from experiment, and a few metals that hardly superconduct, or don't, got transitions of up to 12 K."}, "notes": ["The mesh of phonons stands for a supercell 13 Å wide. The electrons' smearing of 0.4 eV, with which the phonons were calculated, can hide a weak charge-density wave. For the sums over the Fermi surface, the phonons and their coupling were interpolated onto a much denser mesh.", "Our own script gets the gap at 0 K, which is Δ and not 2Δ, from the isotropic transition by Mitrović's fit, the coherence length from that gap, and the penetration depth from λ and the plasma energy, as means over directions for a crystal without defects."], "caution": "Some of these results are doubtful; see the notes after them.", "structure": {"cell": {"a": 3.369, "b": 10.904, "c": 4.274}, "sites": [["Zr", "4c", 0, 0.1592, 0.25], ["Al", "4c", 0, 0.4289, 0.25]], "relaxed_in": "r²SCAN", "starting_structure": "a calculated one from the Materials Project"}, "values": {"electron_phonon_coupling_lambda": 0.44, "lambda_by_the_element_that_moves": {"Zr": 0.32, "Al": 0.12}, "three_lowest_branches_share_of_lambda_percent": 56, "most_strongly_coupled_share_of_the_zone_that_gives_half_of_lambda_percent": 31, "superconducting_temperature_K": 0.58, "superconducting_temperature_at_other_mu_star_K": {"0.10": 1.2, "0.16": 0.24}, "superconducting_temperature_anisotropic_K": 0.62, "superconducting_temperature_by_mcmillans_formula_K": 0.67, "superconducting_temperature_by_allen_and_dynes_formula_K": 0.68, "superconducting_gap_meV": 0.089, "london_penetration_depth_nm": 53, "coherence_length_nm": 830, "sommerfeld_coefficient_with_phonon_enhancement_mJ_per_K2_per_mol_of_formula_units": 4.0, "states_of_both_spins_at_fermi_level_per_eV_per_atom": 0.59, "plasma_energy_eV": 4.5, "root_mean_square_fermi_speed_1e6_m_per_s": 0.51, "coupling_weighted_logarithmic_mean_phonon_energy_meV": 17, "coupling_weighted_root_mean_square_phonon_energy_meV": 21, "lambda_times_mean_square_phonon_energy_meV2": 190, "phonon_energy_below_which_half_of_lambda_lies_meV": 16, "highest_phonon_energy_meV": 49}, "ground_state": {"method": "r²SCAN", "program": "dft", "energy_above_hull_meV_per_atom": 22, "magnetic_order": "none"}, "notes_on_the_results": {"notes": ["The anisotropic transition temperature is from equations that let the gap vary over the Fermi surface, and follow the density of states away from the Fermi level. At a quarter of that temperature, the middle 90% of the states at the Fermi level have gaps of 0.064 to 0.109 meV, a spread of 50% of their mean. With a transition under 1 K, that spread is unsure, and isn't among the values.", "With an eighth of the points on the mesh for the Fermi surface, λ comes out 1% lower, and the transition within 0.1 K. The full mesh's density of states is within 3% of the converged one. The phonons' own mesh wasn't refined. At q = (0, 0, 0.5), q = (0, 1, 0.5) and q = (0.5, 0.5, 0.5) in the reciprocal axes of the cell that is given, where a distortion would double the primitive cell, the phonons are merely interpolated, so an instability there could be missed.", "The remaining notes are on the crystal's structure and ground state.", "Learned potentials relaxed some other structures of this formula and put them higher, and DFT didn't calculate them, so one may still be lower."]}, "run_times": {"this_property": ["r²SCAN single point (4 atoms, 144 k-points): 3 s on 4 vCPUs (AMD EPYC).", "r²SCAN relaxation (4 atoms, 480 k-points, 5 steps): 7 s on 4 vCPUs (AMD EPYC).", "r²SCAN relaxation (4 atoms, 2,560 k-points, 4 steps): 7 s on 16 vCPUs (AMD EPYC).", "r²SCAN DFPT electron–phonon coupling with its ground state, Boltzmann resistivity and Eliashberg equations (4 atoms, 972 k-points, 36-point q-mesh, 18,432-point fine k- and q-mesh): 9.1 min on 60 vCPUs (Intel Xeon).", "Together these used 9.1 vCPU-hours."]}}